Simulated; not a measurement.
{"series": "SiH4* → SiH3* + H*, on the clean faces of conductors", "what_changes": "the face", "about": "These values are gathered from the members' own records, and the series may have further members that aren't given here. A pair of members is compared in the methods that have both. The methods disagree on it if two put it in opposite orders, each by more than any stated margin, and it's otherwise too close to tell if one is within that margin. Signs are counted likewise. A percentage is null where the mean size is within the margin. Agreement between methods doesn't show that they're right.", "quantities": [{"quantity": "the reaction's energy, in eV", "methods_and_checks": ["Plane-wave PAW DFT. rev-vdW-DF2 made the structures and vibrations, from starts that learned potentials proposed, and r²SCAN+rVV10, optB88-vdW and RPBE are single points on those structures. optB88-vdW is close kin to rev-vdW-DF2, so their agreement shows little, and RPBE has no dispersion, so it binds large fragments too weakly. A star marks what is adsorbed. Each fragment is alone in its cell on a clean face, where a film that grows is crowded and rough. Energies are electronic, with no zero-point energy unless they say so. Against 9 binding energies of H, O and small molecules on Ru, Rh and Ir, derived from measurements, the mean absolute error was 0.33 eV (29% of the mean size) in rev-vdW-DF2, 0.49 (43%) in r²SCAN+rVV10, 0.33 (29%) in optB88-vdW and 0.29 (25%) in RPBE. In rev-vdW-DF2, all of them were too strong. RPBE's error is mostly that of NH₃ and two alkanes, which it binds too weakly or not at all. In rev-vdW-DF2, 7 differences between them of over 0.2 eV (0.61 on average) were 25% off, and 100% had the right sign. So rev-vdW-DF2 missed our pass mark (0.2 eV and 25%, with differences under 50% off and 85% right in sign). Trends between faces are barely tested. No measured case had a halogen, a precursor or a large ligand, or was on Mo or a compound."], "members": [{"member": "C49-TiSi₂(021)", "note": "SiH4* is taken as it lands from the gas, with no full bond from its Si to the slab. A form with one may be much lower, and may be the one in which it lands on another face.", "rev-vdW-DF2": -1.15, "r²SCAN+rVV10": -1.35, "optB88-vdW": -1.08, "RPBE": -1.04}, {"member": "C54-TiSi₂(111)", "note": "SiH4* is taken as it lands from the gas, with no full bond from its Si to the slab. A form with one may be much lower, and may be the one in which it lands on another face. SiH4* has a pose 0.14 eV lower in rev-vdW-DF2 that counts as broken, though its Si–H distance is only 1.97 Å, so its energy depends on where a bond is taken to end.", "rev-vdW-DF2": -0.47, "r²SCAN+rVV10": -0.54, "optB88-vdW": -0.35}, {"member": "C54-TiSi₂(131)", "rev-vdW-DF2": -0.57, "r²SCAN+rVV10": -0.65, "optB88-vdW": -0.52, "RPBE": -0.57}, {"member": "CoSi(100)", "rev-vdW-DF2": -0.36, "r²SCAN+rVV10": -0.41, "optB88-vdW": -0.27, "RPBE": -0.25}, {"member": "CoSi₂(111)", "note": "SiH4* is taken as it lands from the gas, with no full bond from its Si to the slab. A form with one may be much lower, and may be the one in which it lands on another face. ", "rev-vdW-DF2": -1.02, "r²SCAN+rVV10": -1.31, "optB88-vdW": -0.86, "RPBE": -0.82}, {"member": "CsCl-type RuSi(110)", "rev-vdW-DF2": 0.0, "r²SCAN+rVV10": 0.05, "optB88-vdW": -0.03, "RPBE": 0.03}, {"member": "Cu(111)", "rev-vdW-DF2": -0.46, "r²SCAN+rVV10": -0.52, "optB88-vdW": -0.45, "RPBE": -0.47}, {"member": "HfSi(210)", "rev-vdW-DF2": -0.03, "r²SCAN+rVV10": -0.05, "optB88-vdW": 0.04, "RPBE": 0.07}, {"member": "IrSi(011)", "note": "SiH4* is taken as it lands from the gas, with no full bond from its Si to the slab. A form with one may be much lower, and may be the one in which it lands on another face.", "rev-vdW-DF2": -1.55, "r²SCAN+rVV10": -1.92, "optB88-vdW": -1.29, "RPBE": -1.28}, {"member": "MnP-type RhSi(011)", "rev-vdW-DF2": -1.01, "r²SCAN+rVV10": -1.13, "optB88-vdW": -0.97, "RPBE": -0.95}, {"member": "Mo(110)", "rev-vdW-DF2": -0.37, "r²SCAN+rVV10": -0.39, "optB88-vdW": -0.36, "RPBE": -0.36}, {"member": "Mo(111)", "rev-vdW-DF2": -2.65, "r²SCAN+rVV10": -3.06, "optB88-vdW": -2.43, "RPBE": -2.51}, {"member": "Mo₃Si(110)", "rev-vdW-DF2": 0.13, "r²SCAN+rVV10": 0.06, "optB88-vdW": 0.25, "RPBE": 0.23}, {"member": "Mo₅Si₃(110)", "rev-vdW-DF2": -0.72, "r²SCAN+rVV10": -0.73, "optB88-vdW": -0.76, "RPBE": -0.71}, {"member": "NbSi₂(10-12)", "rev-vdW-DF2": -0.51, "r²SCAN+rVV10": -0.61, "optB88-vdW": -0.59, "RPBE": -0.5}, {"member": "NiSi(010)", "note": "SiH3* has a pose 0.10 eV lower in rev-vdW-DF2 that counts as broken, though its Si–H distance is only 2.08 Å, so its energy depends on where a bond is taken to end.", "rev-vdW-DF2": -0.53, "r²SCAN+rVV10": -0.65, "optB88-vdW": -0.56, "RPBE": -0.51}, {"member": "NiSi(111)", "note": "SiH4* is taken as it lands from the gas, with no full bond from its Si to the slab. A form with one may be much lower, and may be the one in which it lands on another face.", "rev-vdW-DF2": -1.21, "r²SCAN+rVV10": -1.43, "optB88-vdW": -1.19, "RPBE": -1.19}, {"member": "NiSi₂(111)", "note": "SiH4* is taken as it lands from the gas, with no full bond from its Si to the slab. A form with one may be much lower, and may be the one in which it lands on another face.", "rev-vdW-DF2": -0.73, "r²SCAN+rVV10": -0.96, "optB88-vdW": -0.71, "RPBE": -0.6}, {"member": "PtSi(011)", "note": "SiH4* is taken as it lands from the gas, with no full bond from its Si to the slab. A form with one may be much lower, and may be the one in which it lands on another face.", "rev-vdW-DF2": -1.32, "r²SCAN+rVV10": -1.63, "optB88-vdW": -1.26, "RPBE": -1.31}, {"member": "Ru(10-11)", "rev-vdW-DF2": -1.04, "r²SCAN+rVV10": -1.18, "optB88-vdW": -0.92, "RPBE": -0.9}, {"member": "ScSi(010)", "rev-vdW-DF2": -0.27, "r²SCAN+rVV10": -0.27, "optB88-vdW": -0.31, "RPBE": -0.31}, {"member": "TaSi₂(10-12)", "rev-vdW-DF2": -0.43, "r²SCAN+rVV10": -0.53, "optB88-vdW": -0.5, "RPBE": -0.39}, {"member": "TiSi(210)", "rev-vdW-DF2": -0.07, "r²SCAN+rVV10": -0.09, "optB88-vdW": -0.02, "RPBE": 0.03}, {"member": "Ti₅Si₃(0001)", "note": "SiH4* has no spin in r²SCAN+rVV10, which would make the slab a stronger magnet. Its energy includes rev-vdW-DF2's change with spin less the clean slab's, of -0.02 eV. SiH4* had the program's warning on its electronic state: unconfirmed state. H* has no spin in r²SCAN+rVV10, which would make the slab a stronger magnet. Its energy includes rev-vdW-DF2's change with spin less the clean slab's, of -0.03 eV. H* had the program's warning on its electronic state: changed order, unconfirmed state. SiH3* has no spin in r²SCAN+rVV10, which would make the slab a stronger magnet. Its energy includes rev-vdW-DF2's change with spin less the clean slab's, of -0.02 eV. SiH3* had the program's warning on its electronic state: unconfirmed state.", "rev-vdW-DF2": -1.04, "r²SCAN+rVV10": -1.08, "optB88-vdW": -1.04, "RPBE": -0.99}, {"member": "W(110)", "rev-vdW-DF2": -0.36, "r²SCAN+rVV10": -0.41, "optB88-vdW": -0.35, "RPBE": -0.36}, {"member": "ZrSi₂(021)", "note": "SiH4* is taken as it lands from the gas, with no full bond from its Si to the slab. A form with one may be much lower, and may be the one in which it lands on another face.", "rev-vdW-DF2": -1.35, "r²SCAN+rVV10": -1.55, "optB88-vdW": -1.26, "RPBE": -1.23}, {"member": "hexagonal MoSi₂(10-11)", "note": "SiH4* is taken as it lands from the gas, with no full bond from its Si to the slab. A form with one may be much lower, and may be the one in which it lands on another face.", "rev-vdW-DF2": -1.01, "r²SCAN+rVV10": -1.26, "optB88-vdW": -0.86, "RPBE": -0.69}, {"member": "tetragonal MoSi₂(110)", "rev-vdW-DF2": 0.03, "r²SCAN+rVV10": 0.13, "optB88-vdW": -0.03, "RPBE": 0.02}, {"member": "tetragonal MoSi₂(112)", "note": "SiH4* is taken as it lands from the gas, with no full bond from its Si to the slab. A form with one may be much lower, and may be the one in which it lands on another face.", "rev-vdW-DF2": -1.08, "r²SCAN+rVV10": -1.25, "optB88-vdW": -1.06, "RPBE": -1.09}, {"member": "tetragonal WSi₂(112)", "note": "SiH4* is taken as it lands from the gas, with no full bond from its Si to the slab. A form with one may be much lower, and may be the one in which it lands on another face.", "rev-vdW-DF2": -1.17, "r²SCAN+rVV10": -1.36, "optB88-vdW": -1.15, "RPBE": -1.18}, {"member": "δ-Ni₂Si(100)", "rev-vdW-DF2": -0.44, "r²SCAN+rVV10": -0.53, "optB88-vdW": -0.3, "RPBE": -0.38}]}, {"quantity": "the barrier, as the rise from the reactants to the highest of them, the top and the products, in eV"}]}